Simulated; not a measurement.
{"formula": "Ce2Fe2O3S2", "space_group": "I4/mmm", "property": "a calculation that gave no result", "of": {"calculation": "a sum over the Fermi surface"}, "method": {"name": "a sum over the Fermi surface, for the crystal as relaxed in r²SCAN", "program": "dft"}, "notes": ["The remaining notes are on the crystal's structure and ground state.", "r²SCAN leaves the 4f electron of trivalent Ce at the Fermi level, which can make an insulator a metal. A partly filled 4f shell has several states in r²SCAN, and a calculation can end in one that is up to 0.1 eV per atom above the lowest.", "Without a U, r²SCAN can turn an insulating oxide or halide with moments into a metal.", "r²SCAN can give a metal moments that are too large, or that the real one lacks, and can choose the wrong order.", "r²SCAN puts the magnetic metals Cr, Fe and Co too low in energy beside many of their compounds, so this crystal's energy above the hull may be too high."], "caution": "The crystal's structure or ground state is in some doubt; see the notes after the results.", "structure": {"cell": {"a": 3.996, "c": 17.335}, "sites": [["Ce", "4e", 0, 0, 0.1792], ["Fe", "4c", 0, 0.5, 0], ["O", "2a", 0, 0, 0], ["O", "4d", 0, 0.5, 0.25], ["S", "4e", 0, 0, 0.4042]], "relaxed_in": "r²SCAN", "starting_structure": "a calculated one from the Materials Project"}, "ground_state": {"method": "r²SCAN", "program": "dft", "energy_above_hull_meV_per_atom": 67, "magnetic_order": "ferrimagnetic"}, "notes_on_the_results": {"notes": ["The sums over the Fermi surface didn't settle. Its pockets are too small for the densest k-meshes that were used.", "The remaining notes are on the crystal's structure and ground state.", "A distortion to a lower symmetry shifts atoms by up to 0.04 Å, which is averaged out in the structure that is given."]}, "run_times": {"this_calculation": ["r²SCAN single point with band energies, 19 runs (9 atoms, 675 k-points, spin-polarised): from 55 s (bands at 146 k-points) to 86 s (bands at 772 k-points) on 16 vCPUs, summing to 23 min.", "BoltzTraP2, band interpolation and Boltzmann transport, 4 runs (9 atoms, 5 bands): from 3 s (146 irreducible k-points) to 44 s (3,007 irreducible k-points) on 4 vCPUs (AMD EPYC), summing to 56 s.", "BoltzTraP2, band interpolation and Boltzmann transport (9 atoms, 5 bands, 8,484 irreducible k-points): 8.9 min on 32 vCPUs (AMD EPYC).", "Together these used 11 vCPU-hours."]}}